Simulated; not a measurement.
{"fragment": "NH2", "formula": "H2N", "covered_by": "chd*, 2 in the cell, or 1.3 a nm²", "abbreviations": {"chd": "1,3-cyclohexadiene, C6H8"}, "face": "Ru(0001)", "about": "Part of a network of reactions for the thermal atomic layer deposition of Ru on itself. The slab was cut from the crystal at rev-vdW-DF2's lattice (a = 2.711, c = 4.276 Å), and is 6.4 Å thick, with its lowest 50% of atoms held. In rev-vdW-DF2's tests of this slab with Cl, CO and an adatom, a finer k-mesh than the energies' moved an energy of adsorption by up to 0.01 eV (0.5%), a wider cell (where the site was the same) by 0.01 eV (0.6%), and more held layers by 0.07 eV (3.3%), where the percentages are of those energies' mean size.", "method": "Plane-wave PAW DFT in our DFT code. rev-vdW-DF2 made the structures and vibrations, from starts that learned potentials proposed, and r²SCAN+rVV10, optB88-vdW and RPBE are single points on those structures. optB88-vdW is close kin to rev-vdW-DF2, so their agreement shows little. RPBE has no dispersion, so it binds large fragments too weakly, to the slab and to each other. A star marks what is adsorbed. Energies are electronic, with no zero-point energy unless they say so. PET-MAD ran with D3 dispersion. The slab is Ru100, with its lowest 50 atoms held, in a cell of 1.59 nm² by 22.5 Å, with a dipole correction. Its k-mesh is 2×2 shifted for structures and 3×3 shifted for energies, which are extrapolated from a Gaussian smearing of 0.2 eV. Each energy had a search for lower electronic states. rev-vdW-DF2's also tested for a magnet, and the other methods have spin only where it found one. In a bond or a structure the slab's atoms are marked (s) and the layer's (l), and z is from the slab's highest atom under the layer alone. Atoms count as bonded within 1.22 times the sum of their covalent radii plus 0.1 Å, and hollows of different stacking aren't told apart. Wavenumbers are with the slab held still, so by the reduced mass the stretch of a bond to one of its atoms is too low, by up to about half where that atom is much the lighter. The layer is held still too, so the stretch of a heavy atom's bond to one of its light atoms can be several times too low. The layer's copies are spectators, and whatever the equation names is added to them. Every structure has that same count, which stay whole on the slab but are arranged anew, and its energy is taken against the layer alone, as its own search arranged it, which needn't be the lowest way. What is added can squeeze the spectators into the rest of a small cell, which can cost more than on a wide face at this coverage. Only a metal atom that is added, bare or in a complex, may bond to spectators, and not if one of its ligands is their like. Any other bond to one counts as another species, and so as another step. Whether such a layer would form, or last at a process's temperature, isn't tested here.", "the_layer_alone_in_rev-vdW-DF2": {"copies_by_their_bonds": {"C to 1 Ru (×3); C to 2 Ru; H to 1 Ru": 2}}, "known_errors": ["Against 9 binding energies of H, O and small molecules on Ru, Rh and Ir, derived from measurements, the mean absolute error was 0.33 eV (29% of the mean size) in rev-vdW-DF2, 0.49 (43%) in r²SCAN+rVV10, 0.33 (29%) in optB88-vdW and 0.29 (25%) in RPBE. In rev-vdW-DF2, all of them were too strong. RPBE's error is mostly that of NH₃ and two alkanes, which it binds too weakly or not at all. In rev-vdW-DF2, 7 differences between them of over 0.2 eV (0.61 on average) were 25% off, and 100% had the right sign. So rev-vdW-DF2 missed our pass mark (0.2 eV and 25%, with differences under 50% off and 85% right in sign). Trends between faces are barely tested. No measured case had a halogen, a precursor or a large ligand, or was on Mo or a compound.", "That check is of clean faces. Among spectators only two values were checked, water's binding among O on Ru and CO's barrier to burning among O on Rh (with 0.44 of a layer, against the measured 0.5), and the mean absolute error was 0.18 eV (20% of the mean size) in rev-vdW-DF2, 0.33 (37%) in r²SCAN+rVV10, 0.18 (21%) in optB88-vdW and 0.27 (30%) in RPBE. These are too few for a pass.", "A lower arrangement may exist. A fragment that is no step's reactant has seldom had such a start.", "Of 161 random states and tops on covered faces, a search twice as long from another seed found one lower by over 0.1 eV for 29 (18%), by 1.12 eV at most, and only a higher one for 25. It found one for 1 of the 2 that had none.", "In 14 random cases with no spin in the narrower cells, VASP's r²SCAN+rVV10 gave the saddles' heights over their two ends within 0.008 eV of this program's on average (1.0% of their mean size), and 0.04 eV at worst."], "search": "The learned potential PET-MAD relaxed 73 starts, and then 48 changes to the lowest. Some were set aside, as a spectator broke up (4 starts); it bonded to a spectator (2 starts). Another learned potential relaxed the lowest again. DFT relaxed 4 of the proposed structures.", "reaction": "NH3(g) → NH2* + 0.5 H2(g)", "its_energy_eV": {"covered": {"rev-vdW-DF2": -0.62, "r²SCAN+rVV10": -0.67, "optB88-vdW": -0.63, "RPBE": -0.05, "range": "0.62 eV, 126% of their mean size (0.05 eV without RPBE)", "signs": "agree"}, "clean": {"rev-vdW-DF2": -0.75, "r²SCAN+rVV10": -0.81, "optB88-vdW": -0.73, "RPBE": -0.18}}, "rise_from_the_clean_face_eV": {"rev-vdW-DF2": 0.13, "r²SCAN+rVV10": 0.14, "optB88-vdW": 0.11, "RPBE": 0.13, "range": "0.03 eV, 24% of their mean size (0.03 eV without RPBE)", "signs": "agree"}, "in_rev-vdW-DF2": {"bonded": "N to 2 Ru", "bonded_on_the_clean_face": "N to 2 Ru", "bonds_to_the_slab_Å": {"N1–Ru(s)": [2.12, 2.12]}, "own_bonds_Å": {"N1–H2": 1.02, "N1–H3": 1.02}, "bader_charge_e": -0.36, "bader_charges_e": {"N1": -1.06, "H2": 0.35, "H3": 0.34}, "work_function_eV": {"the_layer_alone": 4.05, "with_it": 3.86}, "wavenumbers_cm-1": "163 296 467 622 624 677 1489 3321 3406", "to_the_nearest_spectators_Å": ["H3–H(l) 2.31", "N1–H(l) 4.08"], "structure_Å": "N1 0.00 0.00 1.60; H2 0.01 0.83 2.20; H3 0.04 -0.83 2.20; Ru(s) -1.32 0.04 -0.06; Ru(s) 1.32 0.03 -0.05; H(l) -0.84 -2.84 2.93; H(l) -3.98 0.75 2.05"}, "notes": ["Some of the clean face's values are from a cell of another width."], "run_times": ["a search for a fragment's layers with the learned potential PET-MAD (226 atoms): 4,389 s on 16 vCPUs (AMD EPYC).", "anneals by molecular dynamics, and relaxations with a learned potential, and not DFT (128 atoms): 90 s on one shared H100.", "relaxations with a learned potential, and not DFT, 2 runs (128 to 131 atoms): 2 s each on one shared H100.", "rev-vdW-DF2 relaxation of a slab in our DFT code, 8 runs (128 to 131 atoms): 214 to 1,037 s each on 16 vCPUs (AMD EPYC, Intel Xeon).", "rev-vdW-DF2 single point on a slab in our DFT code, with a search for lower electronic states, 4 runs (128 to 131 atoms): 69 to 1,173 s each on 16 vCPUs (AMD EPYC).", "a search for a fragment's poses with the learned potential PET-MAD (103 atoms): 117 s on 16 vCPUs (Intel Xeon).", "a search for a fragment's poses among spectators with the learned potential PET-MAD (131 atoms): 406 s on 16 vCPUs (AMD EPYC).", "r²SCAN+rVV10 single point on a slab in our DFT code, with a search for lower electronic states, 2 runs (128 to 131 atoms): 467 to 2,223 s each on 16 vCPUs (Intel Xeon).", "optB88-vdW single point on a slab in our DFT code, with a search for lower electronic states, 2 runs (128 to 131 atoms): 107 to 205 s each on 16 vCPUs (AMD EPYC).", "RPBE single point on a slab in our DFT code, with a search for lower electronic states, 2 runs (128 to 131 atoms): 175 to 255 s each on 16 vCPUs (Intel Xeon).", "rev-vdW-DF2 force constants of an adsorbate by finite differences in our DFT code (131 atoms): 577 s on 16 vCPUs (AMD EPYC)."]}